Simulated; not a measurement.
{"material": "P6/mmm TaB₂(10-11) on P6₃/mmc Ti₂AlN(0001)", "family": "joints between two conductors", "design": {"substrate": "Ti2AlN", "film": "TaB2", "fit": 1}, "method": "One abrupt interface between two stoichiometric slabs in vacuum, at 0 K, with the film strained to the substrate. Indices are on the axes of each space group's standard setting. Each crystal was relaxed beforehand in r²SCAN+rVV10 in VASP. The learned potential PET-MAD ranked its faces and endings, and with D3 chose the arrangement, and but for magnetic metals and some other magnets set the film's thinning and inner displacements and each slab's far face, which DFT holds as they are. r²SCAN+rVV10 in our DFT code (PAW, 480 eV, dipole correction) relaxed up to 6 Å on each side of the interface, and the same atoms of each slab alone, for up to three pairs of endings. The values are those of the pair with the highest work of separation less the cost of its two cuts, which is the potential's less what the bare slabs gain in DFT.", "check_against_measurements": {"summary": "The works were compared with published values for 30 pairs. The 6 pairs of solid elements, whose values rest on estimated surface energies, were 0.27 J/m² off (root mean square), but the 24 of a metal on a carbide, nitride or boride, mostly measured as liquid drops and then raised by 28% (the median by which the solid metals' calculated surface energies exceed their liquids' measured surface tensions), were 1.3 J/m² too high on average, and their differences hardly beat predicting none (1.15 against 1.26 J/m²). The work functions of 41 faces, nearly all of elements, were 0.31 eV off, and 0.11 eV too low on average. Works between other compounds, and the distance, are unchecked. About a fifth of the library was added after this comparison: most of its magnets, ordered alloys and semimetals, every crystal of over 24 atoms, and those with Pr, Nd or a noble gas.", "properties": {"work of separation": {"bar": "missed, with an error in a change of 1.18 J/m², against a bar of 0.45 and 1.44 for predicting no change", "least_change_taken_as_resolved": "1.45 J/m²"}, "contact potential": {"bar": "missed, with an error in a change of 0.41 eV, against a bar of 0.30 and 0.82 for predicting no change", "least_change_taken_as_resolved": "0.45 eV"}}}, "warnings": ["Nothing tests how far the two crystals would react in time, or whether this interface could be grown. Other faces, endings or oxygen contents can give very different values."], "caution": "Some of these results are doubtful; see the notes after them.", "substrate": {"formula": "Ti2AlN", "space_group": "P6_3/mmc", "lattice_lengths_A": [2.975, 2.975, 13.605], "face": "(0001)", "cells_in_the_ending": 1, "outer_planes_before_relaxing": "Ti, N at 1.2 Å, Ti at 2.3 Å", "on_the_relaxed_bare_face": "each element's outermost atom lies at a depth of 0.0 Å for Ti, 1.1 Å for N and 4.5 Å for Al", "bare_work_function_eV": 4.87}, "film": {"formula": "TaB2", "space_group": "P6/mmm", "lattice_lengths_A": [3.082, 3.082, 3.31], "face": "(10-11)", "cells_in_the_ending": 1, "outer_planes_before_relaxing": "B, Ta at 0.3 Å, B at 0.7 Å, B at 2.1 Å", "on_the_relaxed_bare_face": "each element's outermost atom lies at a depth of 0.0 Å for B and 0.4 Å for Ta", "note": "The lattice lengths are the unstrained crystal's, and the bare levels the strained film's.", "bare_work_function_eV": 4.5}, "fit": "3 cells of TaB₂(10-11) on 5 of Ti₂AlN(0001), with [1-210] along [11-20], in 38.3 Å² and 94 atoms; the film is strained by +1.0% and −3.5% in the plane and +0.9% along its normal", "values": {"work_of_separation_J_per_m2": 5.02, "shortest_distance_across_A": 2.26, "contact_potential_eV": -0.38}, "standard_errors": {}, "definitions": {"work_of_separation_J_per_m2": "The energy to part the interface into two relaxed slabs, with the film still strained.", "shortest_distance_across_A": "The shortest distance between an atom of the substrate and one of the film.", "contact_potential_eV": "The film's work function less the substrate's, on the bare faces that join."}, "search": ["the learned potential PET-MAD, with D3's dispersion, relaxed 32 placings of 2 pairs of endings, and has a work of separation of 5.98 J/m² for this one", "Ti₂AlN ends, before relaxing and in one cell of its face, in Ti, N at 1.2 Å, Ti at 2.3 Å", "TaB₂ ends, before relaxing and in one cell of its face, in B, Ta at 0.3 Å, B at 0.7 Å, B at 2.1 Å"], "other_endings": [], "bonding": "shortest distance across 2.26 Å (B–Ti, the film's atom first); contacts within 1.17 times their covalent radii and 0.7 Å of both atoms' shortest: B–Ti 36.5 per nm² at 2.26–2.63 Å, Ta–Ti 10.4 per nm² at 2.72–2.91 Å", "structure": {"cell_A": [[2.975, 0.0, 0.0], [-1.488, 12.883, 0.0], [0.0, 0.0, 38.4]], "symbols": "Al Ti N Ti Al Ti N Ti Al Ti N Ti Al Ti N Ti Al Ti N Ti Al Ti N Ti Al Ti N Ti Al Ti N Ti Al Ti N Ti Al Ti N Ti B Ta B B Ta B B Ta B B Ta B B Ta B B Ta B B Ta B B Ta B B Ta B B Ta B B Ta B B Ta B B Ta B B Ta B B Ta B B Ta B B Ta B B Ta B", "substrate_atoms": 40, "positions_from_the_learned_potential_A": [[0.0, 1.71, 6.95], [1.49, 0.86, 9.18], [2.97, 0.0, 10.35], [-0.0, 1.72, 11.51], [1.49, 0.86, 13.72], [0.0, 1.69, 15.92], [1.49, 12.87, 17.04], [1.49, 0.85, 18.3], [1.49, 4.29, 6.95], [-0.0, 3.43, 9.18], [1.49, 2.58, 10.35], [1.49, 4.29, 11.51], [-0.0, 3.44, 13.72], [1.49, 4.3, 15.85], [1.49, 2.57, 17.02], [-0.0, 3.5, 18.14], [0.0, 6.87, 6.95], [1.49, 6.01, 9.18], [-0.0, 5.15, 10.35], [-0.0, 6.87, 11.51], [1.49, 6.01, 13.72], [0.0, 6.91, 15.94], [-0.0, 5.17, 16.98], [1.49, 5.94, 18.18], [1.49, 9.44, 6.95], [-0.0, 8.59, 9.18], [1.49, 7.73, 10.35], [1.49, 9.45, 11.51], [-0.0, 8.59, 13.72], [1.49, 9.42, 15.99], [1.49, 7.74, 17.13], [-0.0, 8.57, 18.47], [0.0, 12.02, 6.95], [1.49, 11.16, 9.18], [-0.0, 10.31, 10.35], [-0.0, 12.02, 11.51], [1.49, 11.16, 13.72], [-0.0, 11.99, 15.96], [-0.0, 10.27, 17.15], [1.49, 11.17, 18.28], [1.49, 0.09, 31.45], [1.49, 11.2, 31.03], [-0.0, 0.75, 31.06], [-0.0, 1.86, 29.38], [1.49, 0.02, 29.05], [1.49, 2.44, 28.7], [1.49, 12.18, 27.31], [-0.0, 1.72, 26.96], [-0.0, 12.73, 26.61], [1.49, 0.97, 25.22], [1.49, 11.98, 24.9], [-0.0, 1.54, 24.54], [-0.0, 11.25, 23.17], [1.49, 0.79, 22.85], [1.49, 11.83, 22.53], [-0.0, 0.15, 19.94], [-0.0, 11.29, 20.78], [1.49, 0.74, 20.55], [0.0, 4.39, 31.45], [1.49, 2.61, 31.03], [1.49, 5.04, 31.06], [1.49, 6.15, 29.38], [-0.0, 4.32, 29.05], [-0.0, 6.74, 28.7], [1.49, 3.59, 27.31], [1.49, 6.01, 26.96], [-0.0, 4.14, 26.61], [-0.0, 5.27, 25.22], [1.49, 3.39, 24.87], [1.49, 5.82, 24.49], [-0.0, 2.66, 23.13], [-0.0, 5.1, 22.76], [1.49, 3.24, 22.47], [1.49, 4.28, 19.76], [-0.0, 2.54, 20.76], [-0.0, 5.02, 20.1], [1.49, 8.68, 31.45], [-0.0, 6.9, 31.03], [-0.0, 9.33, 31.06], [-0.0, 10.44, 29.38], [1.49, 8.61, 29.05], [1.49, 11.03, 28.7], [-0.0, 7.88, 27.31], [-0.0, 10.31, 26.96], [1.49, 8.43, 26.61], [1.49, 9.56, 25.22], [-0.0, 7.68, 24.84], [-0.0, 10.11, 24.52], [1.49, 6.97, 23.09], [1.49, 9.41, 22.73], [-0.0, 7.58, 22.41], [-0.0, 8.77, 20.91], [1.49, 6.9, 20.74], [1.49, 9.38, 20.19]], "relaxed_positions_A": [[0.0, 1.71, 6.95], [1.49, 0.86, 9.18], [2.97, 0.0, 10.35], [-0.0, 1.72, 11.51], [1.49, 0.86, 13.72], [-0.0, 1.7, 15.95], [1.49, 12.86, 17.07], [1.49, 0.85, 18.35], [1.49, 4.29, 6.95], [-0.0, 3.43, 9.18], [1.49, 2.58, 10.35], [1.49, 4.29, 11.51], [0.0, 3.44, 13.72], [1.49, 4.3, 15.87], [1.49, 2.58, 17.07], [-0.0, 3.52, 18.18], [0.0, 6.87, 6.95], [1.49, 6.01, 9.18], [-0.0, 5.15, 10.35], [-0.0, 6.87, 11.51], [1.49, 6.01, 13.72], [-0.0, 6.91, 15.95], [-0.0, 5.17, 17.0], [1.49, 5.95, 18.21], [1.49, 9.44, 6.95], [-0.0, 8.59, 9.18], [1.49, 7.73, 10.35], [1.49, 9.45, 11.51], [0.0, 8.59, 13.72], [1.49, 9.43, 16.01], [1.49, 7.74, 17.15], [-0.0, 8.59, 18.49], [0.0, 12.02, 6.95], [1.49, 11.16, 9.18], [-0.0, 10.31, 10.35], [-0.0, 12.02, 11.51], [1.49, 11.16, 13.72], [-0.0, 12.01, 15.98], [-0.0, 10.28, 17.16], [1.49, 11.16, 18.3], [1.49, 0.09, 31.49], [1.49, 11.19, 31.07], [-0.0, 0.74, 31.1], [-0.0, 1.85, 29.42], [1.48, 0.01, 29.09], [1.48, 2.43, 28.74], [1.48, 12.17, 27.35], [-0.0, 1.71, 27.0], [-0.0, 12.72, 26.65], [1.48, 0.96, 25.26], [1.49, 11.96, 24.95], [-0.0, 1.51, 24.57], [-0.0, 11.28, 23.19], [1.49, 0.81, 22.89], [1.49, 11.84, 22.54], [-0.0, 0.15, 20.03], [-0.0, 11.29, 20.8], [1.49, 0.74, 20.61], [-0.0, 4.38, 31.49], [1.49, 2.6, 31.07], [1.49, 5.03, 31.1], [1.48, 6.14, 29.42], [-0.0, 4.31, 29.09], [-0.0, 6.73, 28.74], [1.48, 3.58, 27.35], [1.48, 6.0, 27.0], [-0.0, 4.13, 26.65], [-0.0, 5.26, 25.26], [1.49, 3.37, 24.91], [1.48, 5.8, 24.51], [-0.0, 2.68, 23.15], [0.0, 5.09, 22.78], [1.49, 3.26, 22.51], [1.49, 4.3, 19.85], [0.0, 2.54, 20.8], [-0.0, 5.03, 20.14], [1.49, 8.67, 31.49], [-0.0, 6.89, 31.07], [-0.0, 9.32, 31.1], [-0.0, 10.44, 29.42], [1.48, 8.6, 29.09], [1.48, 11.02, 28.74], [-0.0, 7.87, 27.35], [-0.0, 10.3, 27.0], [1.48, 8.42, 26.65], [1.48, 9.55, 25.26], [0.0, 7.68, 24.89], [-0.0, 10.1, 24.56], [1.49, 6.97, 23.11], [1.49, 9.43, 22.79], [-0.0, 7.58, 22.43], [-0.0, 8.78, 20.94], [1.48, 6.9, 20.76], [1.49, 9.38, 20.24]], "largest_force_eV_per_A": 0.033}, "notes_on_the_results": {"warnings": ["The joined cell has rearranged, moving an atom of B in TaB₂ by 1.2 Å, and another search could end elsewhere."]}, "run_times": ["structure search with the learned potential PET-MAD and D3 (94 atoms): 129 s on 16 vCPUs (AMD EPYC).", "r²SCAN+rVV10 relaxation of a slab in our DFT code, 3 runs (40 to 94 atoms): 62 to 222 s each on 16 vCPUs (AMD EPYC, Intel Xeon).", "r²SCAN+rVV10 single point of a slab in our DFT code, 3 runs (40 to 94 atoms): 32 to 173 s each on 16 vCPUs (AMD EPYC)."]}